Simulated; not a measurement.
{"formula": "CdSnAsP", "space_group": "I2_12_12_1", "property": "surface energy and band edges", "of": {"face": "(1 1 0)", "terminations": ["CdSnAs2, with CdSnP2 at 2.12 Å beneath it as cut", "CdSnP2, with CdSnAs2 at 2.12 Å beneath it as cut"]}, "method": {"name": "r²SCAN+rVV10 on a slab, with HSE06 for the band edges that are marked so", "program": "dft", "known_error": "In our tests on ten faces, ionisation energies were on average 0.4 eV off in HSE06 and 0.8 in r²SCAN, and up to 1.1 and 1.7 too low (MgO), and seven faces' affinities 0.3 and 0.4 eV off on average, and up to 0.9 and 1.2; the surface energy is untested."}, "notes": ["The cut breaks 2.0 Cd–As (2.64 Å), 2.0 Cd–P (2.57 Å), 2.0 Sn–As (2.60 Å) and 2.0 Sn–P (2.53 Å) bonds per nm², for the two new faces together.", "The slab's two sides differ, so its energy and stress are their means, and any pair of numbers is in the order of the terminations.", "The slab is bare and stoichiometric. A learned potential (PET-OMat) chose its cut and starting positions, from which r²SCAN+rVV10 relaxed it, with its middle held. A reconstruction may have been missed.", "The values leave out spin–orbit coupling."], "caution": "The crystal's structure or ground state is in some doubt; see the notes after the results.", "values": {"mean_surface_energy_J_per_m2": 0.75, "ionisation_energy_eV": [5.16, 5.21], "electron_affinity_eV": [4.76, 4.81], "ionisation_energy_hse06_eV": [5.31, 5.37], "electron_affinity_hse06_eV": [4.57, 4.62], "mean_tensile_surface_stress_averaged_over_directions_N_per_m": 0.6, "outer_atoms_move_out_from_slab_middle_A": [{"As": {"least": 0.15, "greatest": 0.47}, "Cd": -0.5, "Sn": -0.5}, {"P": {"least": 0.1, "greatest": 0.3}, "Cd": -0.38, "Sn": -0.44}]}, "structure": {"cell": {"a": 5.967, "b": 6.04, "c": 11.78}, "sites": [["Cd", "4c", 0, 0.25, 0.1157], ["Sn", "4c", 0, 0.25, 0.6237], ["As", "4a", 0.2479, 0, 0.25], ["P", "4b", 0.25, 0.5122, 0]], "relaxed_in": "r²SCAN+rVV10", "starting_structure": "a calculated one, made by putting other elements into a structure from the Materials Project or the Crystallography Open Database and relaxing it with the learned potential PET-OMat", "slab": {"atoms": 40, "thickness_A": 21.2, "surface_cell": {"a": 7.26, "b": 7.26, "gamma": 108.4}}}, "ground_state": {"method": "r²SCAN+rVV10", "program": "dft", "energy_above_hull_meV_per_atom": 4, "magnetic_order": "none"}, "notes_on_the_results": {"notes": ["The remaining notes are on the crystal's structure and ground state.", "In r²SCAN+rVV10, a gap as narrow as this crystal's is often half the real one, or less."]}, "run_times": {"this_property": ["The learned potential PET-OMat, first guess at the structure, which DFT may not use (8 atoms): 7 s on 4 vCPUs (Intel Xeon).", "The learned potential PET-OMat, screening and relaxations of candidate slabs, 3 runs (at most 128 atoms): from 29 s (1 face) to 3.8 min (14 faces) on 16 vCPUs (AMD EPYC), summing to 5.4 min.", "r²SCAN+rVV10 single point, 17 runs: from 19 s (16 atoms, 105 k-points) to 4.5 min (64 atoms, 40 k-points, cell with vacuum) on 16 vCPUs (AMD EPYC), summing to 24 min.", "r²SCAN+rVV10 single point, 7 runs: from 24 s (8 atoms, 140 k-points) to 7.2 min (48 atoms, 15 k-points, cell with vacuum) on 4 vCPUs, summing to 15 min.", "r²SCAN+rVV10 relaxation in a fixed cell (24 atoms, 16 k-points, cell with vacuum, 5 steps): 6 s on one H100 GPU.", "r²SCAN+rVV10 relaxation in a fixed cell, 6 runs (cell with vacuum): from 71 s (48 atoms, 8 k-points, 7 steps) to 3.3 min (64 atoms, 8 k-points, 9 steps) on 16 vCPUs (AMD EPYC), summing to 11 min.", "r²SCAN+rVV10 single point with band energies, 3 runs (cell with vacuum): from 90 s (40 atoms, 16 k-points, bands at 20 k-points) to 3.1 min (64 atoms, 12 k-points, bands at 17 k-points) on 16 vCPUs (AMD EPYC), summing to 7.5 min.", "r²SCAN+rVV10 single point with band energies, 2 runs (8 atoms, bands at 1 k-point): 10 s (75 k-points) and 13 s (5×5×5 k-mesh) on 4 vCPUs (AMD EPYC).", "HSE06 single point (8 atoms, 75 k-points): 12 s on 16 vCPUs (AMD EPYC).", "HSE06 single point, 2 runs (cell with vacuum): 8.1 min (24 atoms, 9 k-points) and 77 min (48 atoms, 6 k-points) on 16 vCPUs (AMD EPYC).", "HSE06 single point (48 atoms, 6 k-points, cell with vacuum): 30 min on 32 vCPUs (AMD EPYC).", "Together these used 52 vCPU-hours and 6 s of an H100.", "These runs were for 5 cuts of its faces together."]}}